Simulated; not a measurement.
{"formula": "TlCuPu2S4", "space_group": "Cmcm", "property": "magnetic ground state among collinear orders", "method": {"name": "r²SCAN", "program": "dft", "known_error": "On compounds of Ce, Yb and the actinides in our tests, it told rightly whether a magnet has a net moment or is an antiferromagnet in 29 of 41, and gave moments to 30 of 43 that have no magnetic order."}, "notes": ["The moments are spins alone, and a site's is that within a sphere whose radius is about 0.4 of its atom's shortest bond.", "A label such as S1 counts that element's sites, in the structure's order.", "The values with spin–orbit coupling rest on a further run, with no atom moved and the spins started along c. All the others leave it out. A small change in an actinide's spin doesn't show that the coupling matters little.", "A partly filled 5f shell has several states in r²SCAN, and a calculation can end in one that is up to 0.1 eV per atom above the lowest, with another gap and another ranking of the magnetic orders.", "The moments on plutonium are the spins alone, without the orbital moment, which opposes the spin and is usually as large or larger. The real moments on plutonium, and their order, may be quite different, or they may vanish. With five 5f electrons plutonium's real moment is about 1 μB at most, and with six it is zero, so a larger spin here doesn't mean a larger real moment.", "r²SCAN puts the filled 5f levels of plutonium too high and the empty ones too low, so the real gap may be much wider than r²SCAN's."], "caution": "Some of these results are doubtful; see the notes after them.", "structure": {"cell": {"a": 4.018, "b": 13.968, "c": 13.765}, "sites": [["Tl", "4c", 0, 0.1066, 0.25], ["Cu", "4c", 0, 0.8362, 0.25], ["Pu", "8f", 0, 0.3674, 0.0594], ["S", "4a", 0, 0, 0], ["S", "4c", 0, 0.4278, 0.25], ["S", "8f", 0, 0.2589, 0.6127]], "relaxed_in": "r²SCAN", "starting_structure": "a calculated one from the Alexandria database"}, "values": {"magnetic_order": "antiferromagnetic", "kind_of_order_is_decided_in_this_method": true, "net_moment_μB_per_formula_unit": 0.0, "site_moments_μB": {"Cu": [0.03, -0.03], "Pu": [4.71, -4.71], "S1": [0.07, -0.07], "S2": [0.04, -0.04]}, "with_spin_orbit": {"sizes_of_spin_moments_μB": {"Pu": 4.53}}, "without_it_on_the_same_k_points": {"sizes_of_spin_moments_μB": {"Pu": 4.71}}, "list_of_orders": [{"order": "the ground state's order (spins opposed in none of the Pu–Pu pairs at 4.02 Å, none at 4.05 Å, all at 4.18 Å, none at 5.25 Å and none at 5.70 Å)", "energy_meV_per_magnetic_atom": -1.6}, {"order": "parallel spins", "energy_meV_per_magnetic_atom": 0}, {"order": "spins opposed in none of the Pu–Pu pairs at 4.02 Å, all at 4.05 Å, all at 4.18 Å, none at 5.25 Å and all at 5.70 Å", "energy_meV_per_magnetic_atom": 2.6}, {"order": "spins opposed in none of the Pu–Pu pairs at 4.02 Å, all at 4.05 Å, none at 4.18 Å, none at 5.25 Å and all at 5.70 Å", "energy_meV_per_magnetic_atom": 4.4}, {"order": "spins opposed in none of the Pu–Pu pairs at 4.02 Å, all at 4.05 Å, none at 4.18 Å, all at 5.25 Å and all at 5.70 Å", "energy_meV_per_magnetic_atom": 12.6}]}, "ground_state": {"method": "r²SCAN", "program": "dft", "energy_above_hull_meV_per_atom": 0}, "notes_on_the_results": {"notes": ["By their coarse meshes of k-points, the list's energies can be several meV off.", "Spins are parallel out to 4.05 Å, and opposed in all of the Pu–Pu pairs at 4.18 Å and in none at 5.25 Å. The spins form (010) layers 3.3 to 3.7 Å apart, two up and two down. The pairs that S bridges at over 140° are Pu–S–Pu at 5.25 Å (144°) and 5.71 Å (180°), all parallel.", "This is the lowest state found from 14 collinear starts. The list's distances and energies, per Pu, are from rougher runs with fewer k-points, on the structure relaxed from parallel spins. With the two compared states relaxed and with the full k-points, this state lies 1.6 meV per Pu below parallel spins. The list leaves out further states, from +7.0 up. In the list, the state at 0 is a metal.", "The ground state's band edges weren't searched for again with spin–orbit coupling, so its gap with that may be too wide."]}}